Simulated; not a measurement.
{"formula": "La3Se4", "space_group": "I-43d", "property": "sound speeds, the Debye temperature, and rough estimates of the thermal conductivity", "method": {"name": "Christoffel's equation for sound, starting from the crystal as relaxed in PBE", "program": "dft", "run_in": "PBE", "by_quantity": ["Debye temperature, longitudinal speed of sound, transverse speed of sound: PBE, from the elastic constants"], "in_general": "The elastic constants, from strained cells in the ground state's own method, give the speeds and the Debye temperature. Cahill's model gives the conductivity of a glass, and Slack's formula a rough one for the crystal, with no scattering calculated and the anharmonicity guessed from Poisson's ratio. In our test on 51 measured crystals, with r²SCAN's elastic constants, Slack's was typically off by a factor of 2.6, either way. The ground state's own program gives the stresses. Our own scripts fit the elastic constants to them, and apply the published formulas."}, "caution": "Some of these results are doubtful; see the notes after them.", "structure": {"cell": {"a": 9.097}, "sites": [["La", "12a", 0.375, 0, 0.25], ["Se", "16c", 0.0754, 0.0754, 0.0754]], "relaxed_in": "PBE", "starting_structure": "a measured one from the Crystallography Open Database"}, "values": {"longitudinal_sound_speed_of_a_polycrystal_in_km/s": 3.88, "shear_sound_speed_of_a_polycrystal_in_km/s": 1.94, "Debye_mean_of_the_sound_speeds_in_km/s": 2.18, "highest_sound_speed_in_any_direction_in_km/s": 3.89, "lowest_sound_speed_in_any_direction_in_km/s": 1.93, "acoustic_impedance_of_a_polycrystal_in_MRayl": 25.1, "Debye_temperature_from_the_elastic_constants_in_K": 216, "least_lattice_thermal_conductivity_at_300_K_by_Cahill's_model_in_W/(m_K)": 0.46, "lattice_thermal_conductivity_at_300_K_by_Slack's_formula_in_W/(m_K)": null}, "notes_on_the_results": {"notes": ["Sound, from the elastic constants by the DFT code's PBE: in a polycrystal 3.88 km/s lengthwise and 1.94 in shear, from a bulk modulus of 64.7 GPa, a shear modulus of 24.4 GPa and a density of 6.46 g/cm³. Its acoustic impedance is 25.1 MRayl.", "The three waves' speeds in km/s are 3.89, 1.93 and 1.93 along a. Over all directions they range from 1.93 to 3.89.", "Debye temperature: 216 K, from a mean speed of 2.18 km/s, which is over the single crystal's directions and weights the slowest waves most.", "Cahill's model gives 0.46 W/(m K) at 300 K for the conductivity that its lattice would have as a glass, which is roughly the least that it could have.", "In PBE it is a metal, whose electrons carry and scatter heat, so Slack's estimate is left out.", "A strain moves atoms by up to 0.08 Å, so a constant may depend on the strain's size."]}, "run_times": {"this_calculation": ["PBE relaxation in a fixed cell for the elastic constants, 3 runs (14 atoms, 9×9×9 k-mesh): from 15 s (1 step) to 3.5 min (6 steps) on 16 vCPUs (AMD EPYC), summing to 6.0 min.", "PBE single point for the elastic constants (14 atoms, 9×9×9 k-mesh): 35 s on 4 vCPUs (Intel Xeon).", "Together these used 98 vCPU-minutes."]}}